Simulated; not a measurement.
{"formula": "MgSiP2", "space_group": "Pna2_1", "property": "point defect", "of": {"defect": "Li on Mg's site"}, "method": {"name": "HSE06 supercell at one k-point, with the atoms held where r²SCAN left them after a search in PBEsol, and corrected for its size", "program": "VASP 6.6.1, with our DFT code for the band gap and the permittivities, and pydefect 0.10.1 for the correction", "known_error": "Only two deep acceptors' levels were checked, which were 0.06 and 0.13 eV deeper than measured; it binds localised holes less deeply than our study in r²SCAN, by up to 2 eV in the widest gaps."}, "notes": ["Charges from +1 to −1 were calculated, in a supercell of 64 atoms whose images lie 12.2 Å apart. There, at one mean-value k-point, away from Γ, VASP relaxed ten defect structures with PBEsol, and then, with r²SCAN, the best at each charge that the defect held. A relaxation stops, often at its first step in the second functional, once it is predicted to gain under 4 meV more in the first or 8 meV in the second, and that gain is counted. One that runs out of steps may have up to 50 meV left. The size correction (after Kumagai and Oba) uses a static permittivity of 9.7 to 10.4 by axis.", "Only the nearest neighbours are listed, so longer bonds may be left out.", "The remaining notes are on the crystal's structure and ground state.", "The gap in r²SCAN is typically 20 to 30% too narrow, by our tests."], "caution": "Some of these results are doubtful; see the notes after them.", "structure": {"cell": {"a": 6.574, "b": 8.04, "c": 6.349}, "sites": [["Mg", "4a", 0.0881, 0.1205, 0], ["Si", "4a", 0.0694, 0.626, 0.0038], ["P", "4a", 0.0524, 0.6072, 0.3593], ["P", "4a", 0.1029, 0.1458, 0.3997]], "relaxed_in": "r²SCAN", "starting_structure": "a calculated one from the Alexandria database"}, "values": {"host_band_gap_eV": 2.54, "stable_charges": [0, -1], "further_charges_may_be_stable": true, "transition_levels": [{"charges": "0/-1", "above_valence_band_eV": null, "below_conduction_band_eV": null}]}, "ground_state": {"method": "r²SCAN", "program": "our DFT code", "energy_above_hull_meV_per_atom": 0, "magnetic_order": "none"}, "notes_on_the_results": {"notes": ["VASP then ran HSE06 on two of the defect's structures and on the perfect cell, with the atoms held. Those are the states that were stable in r²SCAN or might become so, and the hybrid hasn't tested any other charge. The valence-band top is the perfect cell's highest level, moved by r²SCAN's step from its k-point to the true top, and the gap of 2.5 eV is HSE06's by our DFT code.", "As the Fermi level rises through the gap, the defect's charge goes from 0 to −1. (0/−1) isn't settled: at a charge of 0, the study in r²SCAN, with self-interaction taken out, traps its hole, and the hybrid binds it less than that study does, and by under 0.6 eV if at all, on a structure from that study. It isn't known whether the defect can turn positive.", "Counting from the valence-band top, the study from r²SCAN's energies, in the same gap, has (0/−1) at 0.32 eV. That study's energy at a charge of 0 isn't plain r²SCAN's, whose self-interaction tends to spread a carrier. The trapped hole's energy is taken from its orbital, as calculated in the same structure without that carrier.", "At a charge of −1, it has 4 P at 2.46 to 2.50 Å, where Mg had 4 P at 2.53 to 2.56 Å.", "With self-interaction taken out, the study in r²SCAN traps a hole 0.32 eV from the valence-band top, at a charge of 0. Methods can differ by half an eV or more on such a carrier, even on one structure.", "These further numbers aren't settled. A state at a charge of 0 isn't counted, since a carrier is bound less than in r²SCAN with its self-interaction taken out. If it is counted, then by HSE06's own states, at 0 and −1, (0/−1) lies 0.21 eV above the valence-band top. The energy of so spread a hole depends on the cell. At its one k-point, the perfect crystal's highest filled level lies 0.12 eV below the valence-band top, and the hole gains up to 0.10 eV by exchange with itself.", "No starting structure put a second hole into the first one's distortion, so a state with two may lie lower than any here, which would deepen its level or add one.", "HSE06 often makes so wide a gap too narrow, by a few tenths of an eV or, in the widest, by over 2 eV, so levels may lie further from one edge or both than is given, and one just inside the true gap may be missed.", "Another form of this crystal is 2 meV per atom lower, so this one may be unstable to a distortion that this supercell can't hold."]}, "run_times": {"this_property": ["Our DFT code, r²SCAN single point (16 atoms, 36 k-points): 12 s on 4 vCPUs (AMD EPYC).", "Our DFT code, HSE06 single point with band energies (16 atoms, 36 k-points, bands at 6 k-points): 2.0 min on 16 vCPUs (AMD EPYC).", "Our DFT code, r²SCAN single point with band energies (16 atoms, 64 k-points, bands at 4 k-points): 15 s on 4 vCPUs (AMD EPYC).", "Our DFT code, r²SCAN DFPT Γ-point phonons, permittivity and Born charges with their ground state (16 atoms, 48 k-points, 180-point k-mesh for the density and further k-points of its own for the field's response): 90 s on 16 vCPUs (AMD EPYC).", "pydefect, finite-size charge corrections, 13 runs: 2 to 3 s each on 4 vCPUs, summing to 27 s.", "Its runs, timed or not, include those on the perfect crystal, and the semilocal search for the defect's structures."]}}